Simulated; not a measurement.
{"formula": "ScMgPd2", "space_group": "P4/mmm", "property": "electric field gradients and quadrupole couplings", "method": {"name": "r²SCAN", "program": "our DFT code", "known_error": "In our tests on 74 crystals, 83 quadrupole couplings of various elements lay typically 10% from the measured ones, and within 25% four times in five, though small ones can be far off."}, "notes": ["The gradients are for atoms at rest. Vzz is the tensor's principal value of largest size. A coupling is the size of eQVzz/h, for the isotope's tabulated quadrupole moment Q (Stone, IAEA, INDC(NDS)-0833, 2021).", "The gradient at Pd is what is left of large parts that cancel. In our repeats of gradients over 0.3 × 10²¹ V/m² that passed our other checks, our DFT code's and VASP's sizes differed by over a quarter at 3 of 36 sites of Pd and 12 of 55 of Pt."], "caution": "Some of these results are doubtful; see the notes after them.", "structure": {"cell": {"a": 3.263, "c": 6.339}, "sites": [["Sc", "1a", 0, 0, 0], ["Mg", "1b", 0, 0, 0.5], ["Pd", "2h", 0.5, 0.5, 0.2529]], "relaxed_in": "r²SCAN", "starting_structure": "a calculated one from the Alexandria database"}, "values": {"sites": {"Sc": {"Vzz_1e21_V_per_m2": 0.46, "asymmetry": 0.0, "Vzz_axis": "along c", "isotope": "45Sc", "quadrupole_coupling_size_MHz": 2.46, "highest_NQR_line_MHz": 0.528}, "Mg": {"Vzz_1e21_V_per_m2": 0.09, "asymmetry": 0.0, "isotope": "25Mg", "quadrupole_coupling_size_MHz": 0.451, "highest_NQR_line_MHz": 0.135}, "Pd": {"Vzz_1e21_V_per_m2": -2.07, "asymmetry": 0.0, "isotope": "105Pd", "quadrupole_coupling_size_MHz": 33.0, "highest_NQR_line_MHz": 9.91}}}, "ground_state": {"method": "r²SCAN", "program": "our DFT code", "energy_above_hull_meV_per_atom": 0, "magnetic_order": "none"}, "notes_on_the_results": {"notes": ["At Mg and Pd, a coarser mesh of k-points may change the gradient by up to a quarter, or by 0.04 × 10²¹ V/m² where it is small."]}, "run_times": {"this_property": ["Our DFT code, r²SCAN single point with electric field gradients (4 atoms, 14,976 k-points): 15 s on 16 vCPUs (AMD EPYC).", "Our DFT code, r²SCAN single point with electric field gradients (4 atoms, 5,776 k-points): 18 s on 4 vCPUs (AMD EPYC).", "Together these used 5.2 vCPU-minutes."]}}